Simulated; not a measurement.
{"step": "Ti(N(CH3)2)2Cl2* + Si* → Ti(N(CH3)2)2Cl* + SiCl*", "face": "C54-TiSi₂(131)", "about": "Part of a network of reactions for the thermal atomic layer deposition of TiSi2 on itself. The slab was cut from the crystal at rev-vdW-DF2's lattice (a = 4.805, b = 8.267, c = 8.541 Å), and is 7.5 Å thick, with its lowest 50% of atoms held and Si and Ti outermost. In rev-vdW-DF2 its surface energy is 10% above that of the lowest face that was tried, (111), at chemical potentials midway between those of the film's equilibria with its two neighbouring solids. In rev-vdW-DF2's tests of this slab with Cl, CO and an adatom, a finer k-mesh than the energies' moved an energy of adsorption by up to 0.01 eV (0.8%), a wider cell (where the site was the same) by 0.008 eV (0.5%), and more held layers by 0.01 eV (0.7%), where the percentages are of those energies' mean size. By rev-vdW-DF2's static energies this ending would take up more Si even at the film's Si-poor limit, so a lone fragment here binds to a face that would probably be partly covered. The film is taken to be this form of the crystal, though it may grow in another, or be amorphous.", "method": "Plane-wave PAW DFT in our DFT code. rev-vdW-DF2 made the structures and vibrations, from starts that learned potentials proposed, and r²SCAN+rVV10, optB88-vdW and RPBE are single points on those structures. optB88-vdW is close kin to rev-vdW-DF2, so their agreement shows little, and RPBE has no dispersion, so it binds large fragments too weakly. A star marks what is adsorbed. Each fragment is alone in its cell on a clean face, where a film that grows is crowded and rough. Energies are electronic, with no zero-point energy unless they say so. The slab is Ti40Si80, with its lowest 60 atoms held, in a cell of 1.84 nm² by 25 Å, with a dipole correction. Its k-mesh is 2×2 shifted for structures and 3×3 for energies, which are extrapolated from a Gaussian smearing of 0.2 eV. Each energy had a search for lower electronic states. rev-vdW-DF2's also tested for a magnet, and the other methods have spin only where it found one. Wavenumbers are with the slab held still, so by the reduced mass the stretch of a bond to one of its atoms is too low, by up to about half where that atom is much the lighter. Reactants and products are each at their lowest found, and apart, from runs that aren't among those timed here. For a metal complex that any cycle doses, a whole silane, H2, O2, O3 and N2O, that is only among the forms in which it lands from the gas. Atoms count as bonded within 1.22 times the sum of their covalent radii plus 0.1 Å, and hollows of different stacking aren't told apart.", "search": "The learned potential PET-MAD began 18 scans and 40 guesses with the bonds half made, and refined the lowest, which it also tried at 24 other places. Another learned potential climbed from 32 copies of the lowest tops. DFT tried 3 of the lowest paths, and a lower one may exist. Moves between sites and conformers are taken to be faster than the step. One calculator jumped between all these structures, which is the likely cause of any warning on its trajectory's energy.", "known_errors": ["Against 15 barriers of small molecules on Ru, Rh, Ir and NiAl, derived from measurements (three are those of functionals that match molecular beams, one of them RPBE), the mean absolute error was 0.41 eV (46% of the mean size) in rev-vdW-DF2, 0.50 (55%) in r²SCAN+rVV10, 0.35 (39%) in optB88-vdW and 0.16 (18%) in RPBE. On average rev-vdW-DF2 put the 7 from the gas 0.56 eV (77%) too low, the 5 splittings on the surface 0.29 eV (31%) too low and the 3 recombinations 0.28 eV (22%) too high. In rev-vdW-DF2, 29 differences between them of over 0.2 eV (0.87 on average) were 58% off, and 86% had the right sign. So rev-vdW-DF2 missed our pass mark (0.2 eV and 25%, with differences under 50% off and 85% right in sign). RPBE met it. Trends between faces are barely tested. No measured case had a halogen, a precursor or a large ligand, or was on Mo or a silicide.", "In all 26 whole reactions that were checked against tabulated enthalpies (of metal halides, carbonyls and RuO₄), all four methods put the way from the gaseous precursor to the film too far uphill, by a mean 1.6 to 1.9 eV a molecule (47% to 57% of the mean size). Their spread doesn't show this error, and how it's shared among the steps is unknown.", "A random 162 steps were searched again on PET-MAD alone, about three times as hard and from another seed. In rev-vdW-DF2 its top was over 0.1 eV lower (about 14% of a typical barrier) in 24, and that much higher in 11. Only 10 of the lower ones were converged saddles that lead to the products, and those were at most 0.5 eV lower.", "As a test of the program alone, VASP made r²SCAN+rVV10 single points on the same structures for 1099 steps of smaller fragments without spin. Its barriers differed from our DFT code's by a mean 0.004 eV (0.6% of their mean size), and by at most 0.03."], "outcome": "The top is a saddle that was converged on DFT's forces, with a negative curvature along its mode. DFT relaxations from its two sides gave the structures before and after it. Those could stop at 0.05 eV/Å, so either may be a shelf and no true minimum.", "top_above_the_reactants_eV": {"rev-vdW-DF2": 1.31, "r²SCAN+rVV10": 1.44, "optB88-vdW": 1.33, "RPBE": 1.0, "range": "0.44 eV, 35% of their mean size (0.13 eV without RPBE)"}, "reaction_energy_eV": {"rev-vdW-DF2": 0.12, "r²SCAN+rVV10": 0.05, "optB88-vdW": 0.08, "RPBE": -0.39, "range": "0.51 eV, 319% of their mean size (0.07 eV without RPBE)", "signs": "differ, but only by RPBE's"}, "rates": {"about": "By transition-state theory, at kT/h over the highest in free energy of the top and the two sides, with no tunnelling, diffusion or count of equivalent paths. Where two fragments meet, a constant is per site, and is to be multiplied by both coverages. The adsorbate's atoms vibrate harmonically on a rigid slab, with imaginary modes and those under 50 cm⁻¹ raised to that, which understates the entropy of what is loosely bound.", "°C": [200, 300, 400], "forward": {"rev-vdW-DF2_zero_point_change_to_the_top_eV": -0.05, "rev-vdW-DF2_prefactor_over_the_top_at_300_°C_per_s": "1.2e+14", "log10_rate_constant_per_s": {"rev-vdW-DF2": [0.6, 3.0, 4.7], "r²SCAN+rVV10": [-0.8, 1.8, 3.7], "optB88-vdW": [0.4, 2.9, 4.6], "RPBE": [3.9, 5.8, 7.1], "range": [4.7, 4.0, 3.4], "range_without_RPBE": [1.4, 1.2, 1.0]}}, "backward": {"rev-vdW-DF2_zero_point_change_to_the_top_eV": -0.05, "rev-vdW-DF2_prefactor_over_the_top_at_300_°C_per_s": "5.6e+12", "log10_rate_constant_per_s": {"rev-vdW-DF2": [0.5, 2.6, 4.2], "r²SCAN+rVV10": [-1.6, 0.9, 2.7], "optB88-vdW": [-0.1, 2.2, 3.8], "RPBE": [-1.5, 1.0, 2.8], "range": [2.1, 1.7, 1.5], "range_without_RPBE": [2.1, 1.7, 1.5]}}}, "in_rev-vdW-DF2": {"apart": {"Ti(N(CH3)2)2Cl2*": "Ti to 3 Si and 2 Ti; N to 1 Ti; C to 1 Ti; N to 1 Si; Cl to 1 Ti", "Si*": "Si to 3 Si and 2 Ti", "Ti(N(CH3)2)2Cl*": "Ti to 3 Si and 2 Ti; N to 1 Ti (×2)", "SiCl*": "Si to 3 Si and 2 Ti"}, "along_the_path": {"before": {"eV_against_the_top_on_the_structures_mesh": -0.88, "parting_Ti1–Cl20_Å": 2.48, "forming_Cl20–Si22_Å": 3.59, "bonded": "Ti to 2 Si and 2 Ti; C to 1 Ti; N to 1 Ti; Cl to 1 Ti (×2); Si to 3 Si and 2 Ti"}, "top": {"eV_against_the_top_on_the_structures_mesh": 0.0, "parting_Ti1–Cl20_Å": 4.7, "forming_Cl20–Si22_Å": 2.29, "bonded": "Ti to 2 Si and 2 Ti; N to 1 Ti; Cl to 1 Ti (×2); Si to 3 Si and 2 Ti"}, "after": {"eV_against_the_top_on_the_structures_mesh": -0.02, "parting_Ti1–Cl20_Å": 4.79, "forming_Cl20–Si22_Å": 2.23, "bonded": "Ti to 2 Si and 2 Ti; N to 1 Ti; Cl to 1 Ti; Cl to 2 Ti; Si to 3 Si and 2 Ti"}}, "at_the_top": {"bonds_to_the_slab_Å": {"Ti1–Si(s)": [2.4, 2.92], "Ti1–Ti(s)": [2.98, 3.33], "N15–Ti(s)": [2.11], "Cl20–Ti(s)": [2.53], "Cl21–Ti(s)": [2.63], "Si22–Si(s)": [2.37, 2.38, 2.76], "Si22–Ti(s)": [2.59, 2.98]}, "own_bonds_Å": {"Ti1–N6": 1.88, "C2–N6": 1.44, "Ti1–C7": 2.58, "N6–C7": 1.46, "Ti1–N15": 2.08, "C11–N15": 1.48, "N15–C16": 1.47, "Ti1–Cl21": 2.34, "Cl20–Si22": 2.29}, "bader_charge_e": -0.63, "bader_charges_e": {"Ti1": 1.59, "C2": 0.35, "N6": -1.09, "C7": 0.31, "C11": 0.29, "N15": -1.18, "C16": 0.28, "Cl20": -0.69, "Cl21": -0.68, "Si22": 0.14}, "work_function_eV": {"clean": 4.37, "with_it": 3.9}, "d_band_centre_of_the_bonded_atoms_when_clean_eV": 1.03, "largest_move_of_a_slab_atom_Å": 0.22, "wavenumbers_cm-1": "24 55 57 74 80 83 89 113 129 136 148 159 165 175 188 208 210 229 245 254 260 282 303 309 325 346 367 423 481 556 878 891 1021 1037 1045 1060 1087 1097 1114 1148 1200 1241 1379 1383 1385 1405 1407 1411 1414 1423 1430 1434 1449 1466 2829 2862 2866 2887 2894 2904 2917 2923 2939 2955 2987 2999", "structure_Å": "Ti1 0.00 0.00 1.94; C2 2.06 -2.08 3.18; H3 2.28 -2.48 2.18; H4 1.68 -2.92 3.80; H5 3.00 -1.72 3.64; N6 1.09 -1.02 3.08; C7 0.75 -0.42 4.36; H8 0.34 -1.17 5.07; H9 1.62 0.08 4.83; H10 -0.03 0.36 4.25; C11 -1.88 -2.26 2.84; H12 -1.54 -2.14 3.89; H13 -2.91 -2.66 2.86; H14 -1.22 -3.00 2.36; N15 -1.83 -0.97 2.12; C16 -2.72 0.00 2.78; H17 -2.52 0.05 3.87; H18 -3.79 -0.27 2.64; H19 -2.60 1.00 2.34; Cl20 -1.56 4.40 2.45; Cl21 0.88 2.16 2.12; Si22 -1.53 6.32 1.19; Si(s) -1.07 1.01 -0.58; Ti(s) 1.52 1.82 -0.41; Ti(s) -1.86 -1.36 0.05; Si(s) 0.91 -0.66 -0.19; Ti(s) -1.15 3.57 0.09; Si(s) -0.19 5.81 -0.71; Si(s) -3.14 4.97 -0.60; Si(s) -3.16 7.50 -0.06; Ti(s) -0.34 8.29 -0.01"}}, "notes": ["Whatever has over nine atoms other than H is in a wider cell than the rest. Each energy is taken against its own cell's clean slab."], "doubts": ["Some of these results are doubtful; see the notes after them."], "notes_on_the_results": {"doubts": ["On a rigid slab the saddle has no imaginary mode, so its lowest one is left out of the rates."]}, "run_times": ["a search for a fragment's poses with the learned potential PET-MAD (141 atoms): 2,223 s on 16 vCPUs (Intel Xeon).", "a search for a step's saddles with the learned potential PET-MAD (142 atoms): 1,471 s on 16 vCPUs (AMD EPYC).", "rev-vdW-DF2 search for a saddle and its ends in our DFT code, with the learned potential PET-MAD choosing the steps (142 atoms): 2,243 s on 16 vCPUs (Intel Xeon).", "rev-vdW-DF2 relaxation of a slab in our DFT code (120 atoms): 102 s on 16 vCPUs (AMD EPYC).", "rev-vdW-DF2 single point on a slab in our DFT code, with a search for lower electronic states, 3 runs (120 to 142 atoms): 82 to 1,876 s each on 16 vCPUs (AMD EPYC, Intel Xeon).", "r²SCAN+rVV10 single point on a slab in our DFT code, with a search for lower electronic states, 2 runs (120 to 142 atoms): 275 to 370 s each on 16 vCPUs (AMD EPYC).", "optB88-vdW single point on a slab in our DFT code, with a search for lower electronic states, 2 runs (120 to 142 atoms): 119 to 191 s each on 16 vCPUs (AMD EPYC, Intel Xeon).", "RPBE single point on a slab in our DFT code, with a search for lower electronic states, 2 runs (120 to 142 atoms): 67 s each on 16 vCPUs (AMD EPYC).", "searches for saddles and their ends with a learned potential, and not DFT (142 atoms): 24 s on one shared H100.", "rev-vdW-DF2 force constants of an adsorbate by finite differences in our DFT code, 4 runs (142 atoms): 793 to 1,344 s each on 16 vCPUs (AMD EPYC, Intel Xeon)."]}